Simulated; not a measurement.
{"material": "ZrW₂ on Si(110)", "family": "metallic compounds on silicon and germanium", "design": {"semiconductor": "Si", "face": "(110)", "contact": "ZrW2"}, "name": "ZrW₂ on Si(110)", "semiconductor": "Si", "semiconductor_face": "(110)", "contact": "ZrW2", "contact_structure": "relaxed from COD 1540828", "contact_space_group": "Fd-3m", "spin": "none, so any magnetic order is left out", "terminating_element": null, "segregated_element": null, "method": "Periodic cells of alternating semiconductor and contact, each with two interfaces and its own orientation of the contact, which takes the strain. The learned potential PET-MAD chose each cell's endings and arrangement. Our DFT code then relaxed all but the semiconductor's middle in r²SCAN (PAW, 480 eV). A barrier joins r²SCAN's Fermi level to the bulk's HSE06 band edges through the electrostatic potential in that middle, with spin–orbit coupling in the valence edge. It and the interface energy are means of the cell's two interfaces. The interface energy is against the bulk semiconductor and the strained contact, whose strain energy is the learned potential's, at the chemical potentials given, which are in the middle of any range that is left free, and against the pure element for any added atoms. That with no reservoir has each cell at the potentials that favour it least, of those that the two crystals allow. A relaxation has settled once its forces are under 0.12 eV/Å and the next step promises under 0.03 eV, or once they are under 0.35 eV/Å and two steps have gained under 0.03 eV.", "check_against_measurements": {"summary": "This method failed its comparison with measurements on such contacts. Against published barriers of 12 compound contacts on Si and Ge, half of them sputtered nitrides and most with one reading, it was 0.30 eV off (root mean square). The difference between two contacts was 0.36 eV off, which is worse than the 0.26 eV of predicting none, and had the right sign in only 7 of 18 pairs that differ by 0.2 eV or more. Three of the nitrides, including the worst miss, had an amorphous layer at the interface, which the calculation lacks, but it fails without them too. SiGe and interface energies are unchecked. So these values are this method's, and aren't known to be a real contact's.", "properties": {}}, "notes": ["every interface is clean and at 0 K; the search lets the outer 3 to 4 Å of each crystal mix, which for a reactive metal can take up most or all of the contact, as that may be only 11 Å thick", "the search is short and can miss the lowest arrangement, and the barriers have no image lowering or band bending", "the k-mesh is shifted to leave out the zone's centre, so states at a band's very edge aren't sampled; a negative barrier means that the Fermi level lies in the band, and its size is rough", "VASP supplied the band edges' small steps from the k-mesh to the true extrema, and the spin–orbit shift"], "caution": "Some of these results are doubtful; see the notes after them.", "electron_barrier_eV": 0.59, "hole_barrier_eV": 0.53, "hse06_band_gap_eV": 1.12, "interface_energy_J_per_m2": -0.19, "interface_energy_with_no_reservoir_J_per_m2": -0.01, "values_are": "means over the cells", "cells_without_a_result": 0, "barrier_standard_error_eV": 0.14, "barrier_standard_error_is": "from the 0.14 eV by which such a contact's cells usually scatter", "chemical_potentials_against_the_elements_eV": {"Si": 0.0, "Zr": -0.21, "W": -0.1}, "cells": [{"contact_face": "(110)", "contact_strains_percent": [0.8, 0.8], "area_angstrom2": 41.8, "formula": "Si52W21Zr15", "electron_barrier_eV": 0.59, "hole_barrier_eV": 0.53, "interface_energy_J_per_m2": -0.19, "rough_electron_barriers_at_the_semiconductors_upper_and_lower_faces_from_the_field_in_its_middle_eV": [0.52, 0.66], "depth_of_the_deepest_atom_whose_bonding_differs_from_the_bulks_angstrom": 3.9, "k_mesh": [6, 4, 1], "largest_force_eV_per_angstrom": 0.063, "relaxation_settled": true, "thickest_mixed_layer_angstrom": 2.6, "contact_atoms": 36, "contact_atoms_over_3.6_angstrom_from_the_semiconductors": 20, "structure_from_the_learned_potential": {"lattice_angstrom": [[0.0, 5.44, 0.0], [-7.693, 0.0, 0.0], [-2.73, 3.657, 40.416]], "species": ["W", "W", "Zr", "Zr", "W", "W", "Zr", "Zr", "W", "W", "Si", "Si", "Si", "Si", "Si", "Zr", "Zr", "Si", "Si", "Si", "Si", "Si", "Si", "Si", "Si", "Si", "Si", "Si", "Si", "Si", "Si", "Si", "Si", "Si", "Si", "Si", "Si", "Si", "Si", "Si", "Si", "Si", "Si", "Si", "Si", "Si", "Si", "Si", "Si", "Si", "Si", "Si", "Si", "Si", "Si", "Si", "Si", "Si", "Si", "Si", "Si", "Zr", "Si", "Si", "W", "Zr", "Zr", "Si", "W", "W", "W", "W", "Zr", "Zr", "W", "W", "Zr", "W", "Zr", "W", "W", "W", "Zr", "W", "Zr", "W", "W", "W"], "cartesian_positions_angstrom": [[-5.144, 3.898, -15.534], [-5.139, 1.183, -15.535], [-2.228, 2.532, -15.48], [-0.334, -0.194, -15.463], [-3.168, -0.152, -14.244], [0.602, 2.528, -14.157], [-4.226, 2.569, -12.966], [-6.042, -0.16, -12.908], [-1.309, 3.832, -12.681], [-1.305, 1.16, -12.578], [-3.444, -0.353, -11.835], [0.823, 2.592, -11.67], [0.016, -0.364, -10.842], [-2.45, 2.674, -10.626], [-4.472, 1.36, -10.525], [-5.261, 4.174, -9.932], [-2.137, 0.003, -9.458], [1.156, 1.421, -9.439], [-0.082, 4.172, -7.8], [-3.781, 3.993, -7.632], [-1.907, 2.557, -7.917], [-5.892, 2.761, -7.605], [-5.784, 1.323, -5.751], [-1.905, 1.393, -5.81], [-3.819, -0.002, -5.778], [-0.035, -0.015, -5.783], [-3.846, 4.08, -3.846], [0.0, 4.08, -3.846], [-1.923, 2.72, -3.846], [-5.77, 2.72, -3.846], [-1.923, 1.36, -1.923], [-5.77, 1.36, -1.923], [0.0, 0.0, -1.923], [-3.846, 0.0, -1.923], [0.0, 4.08, 0.0], [-3.846, 4.08, 0.0], [-5.77, 2.72, 0.0], [-1.923, 2.72, 0.0], [-5.77, 1.36, 1.923], [-1.923, 1.36, 1.923], [-3.846, 0.0, 1.923], [0.0, 0.0, 1.923], [-3.846, 4.08, 3.846], [0.0, 4.08, 3.846], [-1.923, 2.72, 3.846], [-5.77, 2.72, 3.846], [-1.941, 1.346, 5.765], [-5.76, 1.375, 5.791], [0.007, 0.015, 5.749], [-3.862, -0.011, 5.784], [-7.701, 4.034, 7.607], [-1.94, 2.741, 7.657], [-3.849, 4.1, 7.749], [-5.766, 2.711, 7.753], [-0.072, 5.314, 9.518], [-1.85, 1.408, 9.571], [-5.869, 1.241, 9.634], [-3.792, 0.075, 9.671], [-1.446, 2.634, 11.587], [-3.201, 4.534, 11.728], [-6.518, 2.043, 11.75], [-7.57, 4.746, 12.137], [-5.239, 3.532, 12.951], [-2.336, 0.871, 13.056], [-0.179, 2.062, 14.022], [-5.038, 0.761, 14.068], [-2.815, 3.453, 14.186], [-0.214, 4.789, 14.712], [-5.922, 3.439, 15.415], [-2.09, 0.758, 15.534], [-4.024, 4.824, 16.786], [-4.018, 2.108, 16.806], [-6.878, 0.768, 16.841], [-1.126, 3.436, 16.89], [-5.924, 3.466, 18.149], [-2.097, 0.744, 18.2], [-4.973, 0.746, 19.516], [-0.157, 2.107, 19.519], [-3.057, 3.465, 19.524], [-0.155, 4.823, 19.517], [-2.094, 0.748, 20.865], [-5.928, 3.467, 20.862], [-1.134, 3.467, 22.21], [-4.011, 4.828, 22.214], [-6.895, 0.747, 22.206], [-4.008, 2.106, 22.216], [-5.926, 3.47, 23.54], [-2.104, 0.748, 23.57]]}, "structure_relaxed_in_r2scan": {"lattice_angstrom": [[0.0, 5.44, 0.0], [-7.693, 0.0, 0.0], [-2.698, 3.677, 40.456]], "species": ["W", "W", "Zr", "Zr", "W", "W", "Zr", "Zr", "W", "W", "Si", "Si", "Si", "Si", "Si", "Zr", "Zr", "Si", "Si", "Si", "Si", "Si", "Si", "Si", "Si", "Si", "Si", "Si", "Si", "Si", "Si", "Si", "Si", "Si", "Si", "Si", "Si", "Si", "Si", "Si", "Si", "Si", "Si", "Si", "Si", "Si", "Si", "Si", "Si", "Si", "Si", "Si", "Si", "Si", "Si", "Si", "Si", "Si", "Si", "Si", "Si", "Zr", "Si", "Si", "W", "Zr", "Zr", "Si", "W", "W", "W", "W", "Zr", "Zr", "W", "W", "Zr", "W", "Zr", "W", "W", "W", "Zr", "W", "Zr", "W", "W", "W"], "cartesian_positions_angstrom": [[-5.149, 3.867, -15.601], [-5.146, 1.15, -15.6], [-2.248, 2.509, -15.551], [-0.342, -0.23, -15.538], [-3.172, -0.189, -14.291], [0.598, 2.498, -14.241], [-4.234, 2.536, -13.04], [-6.053, -0.22, -13.027], [-1.326, 3.775, -12.763], [-1.324, 1.103, -12.607], [-3.474, -0.393, -11.86], [0.814, 2.58, -11.734], [0.014, -0.485, -10.943], [-2.446, 2.65, -10.685], [-4.497, 1.352, -10.547], [-5.313, 4.172, -9.942], [-2.078, 0.006, -9.523], [1.103, 1.413, -9.458], [-0.094, 4.186, -7.77], [-3.768, 4.017, -7.681], [-1.888, 2.528, -7.907], [-5.903, 2.775, -7.622], [-5.773, 1.323, -5.76], [-1.906, 1.386, -5.784], [-3.812, -0.014, -5.792], [-0.029, -0.011, -5.774], [-3.846, 4.08, -3.846], [0.0, 4.08, -3.846], [-1.923, 2.72, -3.846], [-5.77, 2.72, -3.846], [-1.923, 1.36, -1.923], [-5.77, 1.36, -1.923], [0.0, 0.0, -1.923], [-3.846, 0.0, -1.923], [0.0, 4.08, 0.0], [-3.846, 4.08, 0.0], [-5.77, 2.72, 0.0], [-1.923, 2.72, 0.0], [-5.77, 1.36, 1.923], [-1.923, 1.36, 1.923], [-3.846, 0.0, 1.923], [0.0, 0.0, 1.923], [-3.846, 4.08, 3.846], [0.0, 4.08, 3.846], [-1.923, 2.72, 3.846], [-5.77, 2.72, 3.846], [-1.943, 1.35, 5.769], [-5.755, 1.375, 5.791], [0.007, 0.017, 5.752], [-3.858, -0.01, 5.783], [-7.699, 4.033, 7.606], [-1.937, 2.735, 7.673], [-3.842, 4.117, 7.751], [-5.752, 2.728, 7.737], [-0.055, 5.312, 9.514], [-1.846, 1.399, 9.594], [-5.891, 1.284, 9.623], [-3.817, 0.095, 9.672], [-1.435, 2.593, 11.636], [-3.31, 4.545, 11.746], [-6.541, 2.065, 11.761], [-7.625, 4.796, 12.155], [-5.274, 3.573, 12.96], [-2.395, 0.842, 13.054], [-0.162, 2.046, 14.05], [-5.035, 0.756, 14.079], [-2.817, 3.427, 14.163], [-0.184, 4.747, 14.733], [-5.9, 3.434, 15.433], [-2.061, 0.728, 15.523], [-4.007, 4.811, 16.789], [-3.996, 2.093, 16.801], [-6.857, 0.776, 16.844], [-1.121, 3.42, 16.902], [-5.918, 3.458, 18.149], [-2.075, 0.732, 18.185], [-4.959, 0.742, 19.497], [-0.145, 2.096, 19.51], [-3.046, 3.457, 19.506], [-0.147, 4.816, 19.52], [-2.081, 0.738, 20.853], [-5.916, 3.457, 20.845], [-1.124, 3.457, 22.194], [-3.997, 4.817, 22.195], [-6.879, 0.74, 22.188], [-3.998, 2.096, 22.19], [-5.913, 3.461, 23.514], [-2.088, 0.735, 23.534]]}}], "notes_on_the_results": {"notes": ["in its cell the two crystals have mixed, so the interface isn't abrupt: the barrier there is that of the mixed layer found, and not of the contact's own crystal and face, and the interface energy includes the heat of that reaction, as far as this thin cell and short search let it go", "the search could add or remove atoms at the chemical potentials given, as if from a reservoir, and the interface energy includes what that gained; had the two crystals been their only source, with pure elements left over, the same cells would give −0.01 J/m², or less if those elements reacted in turn"]}, "run_times": ["structure search with the learned potential PET-MAD, 4 runs (88 to 187 atoms): 429 to 955 s each on 16 vCPUs (AMD EPYC).", "r²SCAN relaxation in our DFT code (88 atoms): 185 s on 16 vCPUs (Intel Xeon).", "r²SCAN single point in our DFT code (88 atoms): 208 s on 16 vCPUs (AMD EPYC)."]}